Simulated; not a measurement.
{"material": "amorphous Hf₅₆Nb₄₄ oxide", "nominal_atomic_percent": {"Hf": 17.39, "Nb": 13.66, "O": 68.94}, "how_its_cells_were_made": "The learned potential PET-MAD-S 1.6 cooled 6 melts of about 102 atoms (starting temperature 4000 to 4500 K) at 89 to 99 K/ps, with its pressure corrected to DFT's, to 45% of their starting temperature, and then to 300 K in a few ps. VASP, in r²SCAN+rVV10 without spin, then relaxed each glass's atoms and volume at 0 K. Springs kept the hot anions from pairing. So fast a quench leaves more disorder than a real glass has, and the composition may really crystallise or unmix.", "cell": "Number 5 of 6. One cell's values scatter about the glass's.", "atoms_in_the_cell": {"Hf": 18, "Nb": 14, "O": 71}, "structure": {"method": "A learned potential's quench, last relaxed in r²SCAN+rVV10 by our DFT code.", "cubic_cell_side_angstrom": 10.994, "positions_angstrom": {"Hf": [[2.16, 8.47, 0.46], [10.31, 0.3, 6.97], [7.4, 2.0, 5.08], [0.56, 5.13, 0.31], [4.86, 7.77, 3.02], [8.15, 9.94, 4.46], [2.5, 9.74, 8.08], [6.03, 10.81, 2.18], [0.66, 0.72, 1.49], [5.68, 0.8, 7.82], [7.13, 8.24, 0.25], [0.62, 6.14, 4.34], [9.25, 3.0, 1.01], [0.17, 2.17, 9.6], [4.26, 3.91, 5.15], [10.08, 8.23, 1.58], [8.63, 10.85, 10.14], [0.7, 6.95, 8.09]], "Nb": [[5.77, 6.33, 8.73], [4.62, 10.12, 5.25], [5.76, 2.49, 0.36], [7.84, 3.1, 8.82], [1.13, 9.62, 4.73], [8.21, 8.57, 7.87], [3.63, 3.16, 8.77], [10.86, 2.46, 4.16], [3.43, 6.7, 6.39], [3.4, 0.55, 10.69], [4.04, 5.51, 0.47], [8.25, 5.67, 2.79], [3.4, 1.9, 3.13], [8.85, 5.74, 6.56]], "O": [[10.0, 0.96, 0.09], [3.72, 1.0, 8.74], [9.55, 1.43, 8.51], [4.49, 7.44, 8.02], [2.0, 8.25, 6.74], [9.46, 9.88, 8.35], [9.25, 9.3, 3.02], [9.12, 2.9, 4.66], [9.47, 3.48, 9.91], [9.11, 8.9, 10.76], [8.96, 4.14, 7.35], [1.46, 0.87, 10.49], [2.7, 5.75, 4.87], [7.64, 2.12, 10.86], [0.69, 10.79, 3.42], [5.86, 2.37, 9.24], [10.05, 1.78, 2.47], [7.45, 10.38, 0.71], [0.31, 1.56, 5.72], [2.46, 4.61, 0.7], [3.24, 9.75, 10.09], [1.08, 0.06, 7.91], [5.2, 0.38, 0.24], [2.71, 10.4, 5.48], [1.78, 3.13, 8.76], [4.36, 0.04, 3.54], [7.03, 4.68, 9.06], [5.82, 6.64, 10.62], [4.36, 4.89, 9.27], [4.26, 6.09, 2.18], [0.36, 3.02, 0.45], [7.06, 10.77, 8.76], [4.5, 10.08, 7.23], [0.47, 4.2, 4.06], [0.72, 7.06, 1.02], [3.24, 8.57, 2.08], [4.31, 2.98, 7.09], [3.84, 3.67, 3.14], [4.86, 5.5, 6.39], [7.83, 3.9, 2.27], [2.28, 5.81, 7.54], [4.27, 8.17, 5.02], [9.57, 7.25, 7.89], [8.44, 5.5, 4.8], [6.9, 8.14, 9.17], [7.41, 0.63, 3.45], [6.66, 6.54, 3.12], [3.84, 2.56, 10.74], [0.31, 5.65, 9.48], [10.81, 6.19, 6.13], [9.86, 4.9, 1.36], [0.52, 9.67, 1.06], [7.73, 8.83, 6.14], [5.41, 1.86, 2.13], [2.82, 0.55, 1.54], [1.32, 8.44, 9.23], [1.5, 2.12, 2.9], [8.71, 0.42, 5.7], [3.38, 2.03, 4.96], [7.22, 2.2, 7.18], [6.07, 3.4, 4.79], [6.19, 9.41, 3.94], [3.22, 6.98, 10.68], [5.74, 8.8, 1.53], [5.95, 0.48, 5.77], [8.34, 7.04, 1.26], [10.59, 9.58, 5.79], [10.04, 6.68, 3.17], [5.64, 4.26, 0.61], [7.25, 6.52, 7.31], [1.27, 8.0, 3.9]]}}, "density": {"method": "The volume that VASP's r²SCAN+rVV10 gave after the learned potential's quench.", "known_error": "It was 4% from the measured density (root mean square) in 45 oxide glasses and dense films.", "g_per_cm3": 7.06}, "thermal_conductivity": {"method": "Calculated by the harmonic theory of Allen and Feldman, in r²SCAN+rVV10 without spin, by our plane-wave PAW DFT code. That relaxed the cell's atoms again at its volume, to 0.003 eV/Å, and found its force constants by perturbation theory, at 500 eV and Γ. They were interpolated to 4×4×4 wavevectors, with the long-ranged forces of the Born charges. A mode's diffusivity sums its couplings to the others by the heat flux, and we gave that sum's delta function a Gaussian's standard deviation of 1.1 meV, which is four spacings of the lower half of the modes. The modes have Bose–Einstein statistics, and the structure is frozen at every temperature. Anharmonicity, the long free paths of sound waves, any electrons' heat and a film's interfaces are left out.", "known_error": "It usually reads low, and it failed its check on films. For about 55 bulk oxide glasses at room temperature, it gave a median 0.8 of the measured value, and 0.65 to 1.1 for eight in ten. About a quarter of those were measured as diffusivities, which we multiplied by our own heat capacities. For 19 oxide and nitride films the median was 0.8 too, but that range was 0.5 to 1.6, and it predicted the changes between one laboratory's films no better than assuming none. In–Zn and In–Ga–Zn oxides read 0.45 to 0.75, and no oxide of Hf or Zr could be checked. Other temperatures are nearly unchecked, and the cold values can be much lower still, as Si₃N₄'s was at 100 K.", "cautions": ["Some of these results are doubtful; see the notes after them."], "at_300_k_w_per_m_k": 0.804, "along_x_y_and_z_at_300_k_w_per_m_k": [0.846, 0.763, 0.803], "by_temperature_w_per_m_k": {"100 K": 0.408, "150 K": 0.551, "200 K": 0.66, "250 K": 0.742, "300 K": 0.804, "400 K": 0.885, "500 K": 0.932, "600 K": 0.961}, "notes_on_the_results": {"cautions": ["In this cell, some interpolated modes away from Γ are imaginary, and are left out."]}}, "dielectric_response": {"method": "Perturbation theory in r²SCAN+rVV10 by our DFT code, on a shifted 2×2×2 mesh, with the ions' part from the harmonic modes at Γ. One soft mode can dominate that part in a cell.", "known_error": "These weren't themselves checked against measurements. In 356 oxide cells both constants were a median 2% above those of a method in VASP, whose static constant erred by about 25% against measured oxides. That one was 1.6 to 1.8 times too high for five of nine films with much La or Zr, and only 0.4 to 0.6 of the four highest measured constants, those of Nb₂O₅, SrTa₂O₆, LaLuO₃ and a bismuth borate.", "electronic_dielectric_constant": 4.55, "static_dielectric_constant": 20.5, "mean_born_charges_e": {"Hf": 5.21, "Nb": 5.76, "O": -2.46}}, "run_times": ["r²SCAN+rVV10 relaxation, perturbation theory with a field and Allen–Feldman sums in our DFT code (103 atoms): 772 s on 16 vCPUs (AMD EPYC)."]}